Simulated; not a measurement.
{"material": "amorphous As₂₇Te₂₉S₂₇Se₁₇", "nominal_atomic_percent": {"As": 27.0, "S": 27.0, "Se": 17.0, "Te": 29.0}, "how_its_cells_were_made": "A learned potential (a NEP) cooled 6 melts of about 100 atoms (starting temperature 1200 K) at 0.7 K/ps, under 0.3 GPa, and another, PET-MAD, annealed them. VASP, in r²SCAN+rVV10 without spin, then relaxed each glass's atoms and volume at 0 K. The melts were cooled under a load, which was chosen to bring six trial glasses near their measured densities. So fast a quench leaves more disorder than a real glass has, and the composition may really crystallise or unmix.", "cell": "Number 4 of 6. One cell's values scatter about the glass's.", "atoms_in_the_cell": {"As": 28, "S": 28, "Se": 17, "Te": 30}, "structure": {"method": "A learned potential's quench, last relaxed in r²SCAN+rVV10 by our DFT code.", "cubic_cell_side_angstrom": 14.529, "positions_angstrom": {"As": [[3.87, 5.6, 10.04], [11.95, 6.78, 0.24], [8.68, 7.73, 1.54], [7.24, 12.74, 3.14], [2.54, 6.78, 4.7], [4.07, 10.68, 0.45], [11.82, 1.1, 4.45], [5.45, 2.32, 9.77], [12.5, 13.08, 6.47], [12.22, 4.99, 8.07], [1.44, 10.85, 9.21], [13.52, 1.95, 13.5], [0.61, 13.96, 10.68], [9.85, 3.93, 5.69], [10.09, 3.23, 11.25], [7.07, 5.41, 4.12], [9.8, 2.08, 0.5], [13.9, 8.48, 8.65], [6.95, 14.19, 14.47], [5.58, 11.67, 6.23], [2.34, 7.63, 13.55], [0.58, 0.07, 1.57], [3.91, 13.05, 4.9], [9.86, 10.99, 5.06], [8.96, 5.98, 13.01], [2.89, 10.06, 3.91], [11.92, 11.44, 2.26], [3.27, 14.15, 8.37]], "S": [[13.62, 14.44, 14.44], [10.99, 5.09, 13.55], [1.3, 8.63, 9.77], [6.98, 13.9, 5.02], [3.28, 0.24, 6.19], [4.11, 4.58, 11.98], [7.26, 9.4, 0.73], [2.1, 7.57, 1.24], [8.03, 5.3, 6.16], [7.92, 5.79, 0.52], [6.13, 1.08, 7.99], [1.01, 13.84, 8.44], [8.13, 4.04, 12.12], [1.01, 11.78, 11.29], [2.92, 6.6, 6.86], [2.92, 9.79, 13.23], [10.64, 14.23, 5.84], [10.48, 0.85, 13.36], [12.32, 8.17, 10.3], [10.12, 10.26, 2.9], [4.45, 7.64, 10.24], [12.96, 3.06, 0.84], [1.21, 8.7, 4.65], [5.43, 0.39, 12.93], [13.89, 10.76, 8.36], [2.39, 11.12, 1.89], [2.04, 11.74, 5.17], [12.04, 10.98, 5.71]], "Se": [[5.44, 13.67, 1.78], [7.38, 1.97, 0.38], [13.7, 14.16, 4.63], [11.03, 11.9, 0.05], [11.57, 5.66, 5.86], [14.31, 2.27, 2.45], [4.0, 9.85, 6.84], [10.26, 8.46, 14.38], [3.11, 1.84, 9.29], [5.93, 7.51, 4.67], [5.49, 4.51, 8.64], [11.28, 6.16, 2.49], [2.53, 0.66, 0.41], [0.66, 5.22, 4.44], [6.29, 10.71, 4.11], [9.47, 8.73, 5.8], [9.42, 3.86, 3.34]], "Te": [[1.78, 5.0, 0.66], [9.1, 0.78, 10.98], [5.04, 11.92, 10.26], [1.8, 3.12, 5.27], [8.56, 0.87, 8.2], [5.45, 7.76, 7.18], [3.82, 13.19, 12.39], [8.03, 1.62, 4.08], [0.22, 5.0, 11.76], [13.2, 2.64, 7.37], [10.19, 11.42, 10.01], [13.64, 9.5, 1.54], [1.57, 2.62, 13.24], [8.61, 11.29, 12.27], [6.51, 9.84, 11.3], [9.75, 4.61, 9.0], [13.09, 7.74, 3.53], [5.12, 8.39, 1.39], [4.46, 4.59, 1.0], [10.2, 0.17, 2.47], [8.45, 12.32, 8.11], [3.73, 2.44, 3.32], [12.98, 11.43, 13.0], [13.25, 8.69, 12.46], [4.9, 6.56, 13.46], [5.68, 3.34, 5.1], [12.5, 14.09, 10.37], [13.22, 2.19, 10.12], [1.27, 5.12, 9.28], [8.08, 9.18, 7.9]]}}, "density": {"method": "The volume that VASP's r²SCAN+rVV10 gave after the learned potential's quench.", "known_error": "It was about 4% under the measured density in 32 chalcogenide glasses and films.", "g_per_cm3": 4.42}, "thermal_conductivity": {"method": "Calculated by the harmonic theory of Allen and Feldman, in r²SCAN+rVV10 without spin, by our plane-wave PAW DFT code. That relaxed the cell's atoms again at its volume, to 0.003 eV/Å, and found its force constants by perturbation theory, at 300 eV and Γ. They were interpolated to 4×4×4 wavevectors, with the long-ranged forces of the Born charges. A mode's diffusivity sums its couplings to the others by the heat flux, and we gave that sum's delta function a Gaussian's standard deviation of 0.38 meV, which is four spacings of the lower half of the modes. The modes have Bose–Einstein statistics, and the structure is frozen at every temperature. Anharmonicity, the long free paths of sound waves, any electrons' heat and a film's interfaces are left out.", "known_error": "It usually reads low, and it failed its check on changes. For about 35 chalcogenide glasses and films at room temperature, it gave a median of about 0.75 of the measured value, and 0.6 to 1.15 for eight in ten. Most bulk selenides read about 0.7, as did Ge₂Sb₂Te₅, the best-measured film, while one laboratory's films and two Te-rich glasses mostly read high. It followed the changes among bulk Ge–Ga–Se glasses, but among like tellurides it did worse than assuming none. Other temperatures are unchecked, and many such glasses soften or crystallise below 600 K.", "at_300_k_w_per_m_k": 0.139, "along_x_y_and_z_at_300_k_w_per_m_k": [0.128, 0.149, 0.139], "by_temperature_w_per_m_k": {"100 K": 0.127, "150 K": 0.134, "200 K": 0.137, "250 K": 0.138, "300 K": 0.139, "400 K": 0.14, "500 K": 0.14, "600 K": 0.14}}, "dielectric_response": {"method": "Perturbation theory in r²SCAN+rVV10 by our DFT code, on one shifted k-point, with the ions' part from the harmonic modes at Γ. One soft mode can dominate that part in a cell.", "known_error": "These weren't checked against measurements, and defect levels in a quenched cell's gap can inflate them. In 99 chalcogenide cells the electronic constant was a median 6% above that of a method in VASP, and the static one 9%. In this cell, the program warned that the k-points may be too few for this response.", "electronic_dielectric_constant": 10.4, "static_dielectric_constant": 33.6, "mean_born_charges_e": {"As": 1.98, "S": -1.69, "Se": -1.24, "Te": 0.43}}, "run_times": ["r²SCAN+rVV10 relaxation, perturbation theory with a field and Allen–Feldman sums in our DFT code (103 atoms): 1,296 s on 16 vCPUs (AMD EPYC)."]}